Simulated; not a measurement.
{"formula": "YMo2SbO9", "space_group": "C2/c", "property": "point defect", "of": {"defect": "Te on Sb's site"}, "method": {"name": "r²SCAN supercell at one k-point, searched from several starting structures in PBEsol, corrected for its size, and set against HSE06's band edges", "program": "VASP 6.6.1, with our DFT code for the band edges and the permittivity, and pydefect 0.10.1 for the correction"}, "notes": ["Charges from +1 to −1 were calculated, in a supercell of 52 atoms whose images lie 9.6 Å apart. There, at one mean-value k-point, away from Γ, VASP relaxed nine defect structures with PBEsol, and then, with r²SCAN, the best at each charge that the defect held. A relaxation stops, often at its first step in the second functional, once it is predicted to gain under 4 meV more in the first or 8 meV in the second, and that gain is counted. One that runs out of steps may have up to 50 meV left. The size correction (after Kumagai and Oba) uses a static permittivity of 9.2 to 13.6 by axis.", "Only the nearest neighbours are listed, so longer bonds may be left out. In such a compound of Mo, HSE06's gap may be too wide as well as too narrow, and the levels' depths err with it. The edges' error also passes into the formation energies of charged states, and of those with a shallow or localised carrier.", "The remaining notes are on the crystal's structure and ground state.", "In a wide-gap oxide of Ti, V, Nb, Ta, Mo or W, the gap in r²SCAN is typically 0 to 15% below the measured edge of absorption, by our tests."], "caution": "Some of these results are doubtful; see the notes after them.", "values": {"host_band_gap_eV": 4.23, "stable_charges": [1], "further_charges_may_be_stable": true, "transition_levels": [], "formation_energy_with_fermi_level_at_valence_band_top_eV": {"+1": -1.89}, "formation_energy_with_fermi_level_in_mid_gap_eV": 0.23, "growth_for_these_energies": {"favours_the_defect": "most", "chemical_potentials_from_elements_at_0_K_eV": {"Te": 0.0, "Sb": -1.21}, "in_equilibrium_with": ["elemental Te", "solid Y₂Mo₃O₁₂ (structure by analogy)", "solid SbO₂ from the Materials Project", "solid Mo₁₀Sb₂O₃₁ from the Materials Project"]}}, "structure": {"cell": {"a": 12.914, "b": 14.119, "c": 10.712, "beta": 123.86}, "sites": [["Y", "4e", 0, 0.1258, 0.25], ["Y", "4e", 0, 0.6714, 0.25], ["Mo", "8f", 0.1533, 0.1067, 0.0267], ["Mo", "8f", 0.2464, 0.1879, 0.6957], ["Sb", "8f", 0.135, 0.4822, 0.5343], ["O", "8f", 0.0182, 0.4416, 0.6011], ["O", "8f", 0.0806, 0.0147, 0.899], ["O", "8f", 0.0831, 0.2141, 0.9341], ["O", "8f", 0.1176, 0.263, 0.2729], ["O", "8f", 0.1343, 0.0883, 0.176], ["O", "8f", 0.1402, 0.1648, 0.5046], ["O", "8f", 0.1791, 0.269, 0.7549], ["O", "8f", 0.1876, 0.4085, 0.9231], ["O", "8f", 0.2133, 0.4232, 0.2013]], "relaxed_in": "r²SCAN", "starting_structure": "a calculated one from the Materials Project"}, "ground_state": {"method": "r²SCAN", "program": "our DFT code", "energy_above_hull_meV_per_atom": 0, "magnetic_order": "none"}, "notes_on_the_results": {"notes": ["Aligned by the mean electrostatic potential, HSE06's valence-band top lies 0.44 eV below r²SCAN's, and its conduction-band bottom 0.36 eV above r²SCAN's, whose gap is 3.43 eV with the supercell's settings. These values leave out spin–orbit coupling, which hardly changes the ground state's gap. Unless it is said below, a deep level stays put while those edges move, so its depth changes by that edge's shift.", "At a charge of +1, it has 4 O at 1.90 to 2.15 Å, where Sb had 4 O at 1.99 to 2.27 Å. At a charge of −1, it has 3 O at 2.00 to 2.24 Å, where Sb had 4 O at 1.99 to 2.27 Å (of which 1 O is now 2.89 Å away), and lies 0.6 Å off the site.", "The following capture's numbers are only for information, and aren't settled, since the energy of one of its two charges isn't. At a charge of −1 the defect can capture a hole from the valence-band top, which frees 3.05 eV. The atoms then move, by 5.7 amu^½ Å in mass-weighted distance, and give 0.92 eV to phonons, so the emission peaks at 2.12 eV. Of that relaxation, 0.35 eV is the correction for the cell's size, mostly for the ions' polarisation beyond it. The motion and its forces are only those within the cell. By the forces that set off that motion, the phonons' mean energy is 54 meV, and so the Huang–Rhys factor is 17. That makes the band 0.53 eV wide at half its height in the cold, and 0.60 eV at 300 K. The two states' parabolas cross 1.2 eV up, which is the classical barrier to capture without light. Any error in HSE06's gap passes into these energies. This capture is at the level (0/−1), 3.05 eV above the valence-band top and 1.18 eV below the conduction-band bottom. That isn't among the levels above, since the state at a charge of 0 misses being stable by 0.04 eV where it comes nearest. In that state, with one unpaired electron and 59% of the atoms' spin on one Te, it has 4 O at 1.94 to 2.29 Å, where Sb had 4 O at 1.99 to 2.27 Å.", "At a charge of −1, but for the move of the conduction-band bottom to HSE06's, electrons are bound hardly more deeply than in the perfect crystal, if at all, and may lie on the host. So that charge isn't counted. Whether a charge more negative than +1 is stable isn't known, since that turns on an energy that this method can't give.", "These numbers aren't settled, and are only for information. With the Fermi level at the valence-band top, the formation energy came out at 1.25 eV at a charge of 0 and 4.29 eV at −1. Counted from the valence-band top, the runs put the level (+1/−1) at 3.09 eV.", "O₂ is taken as no richer than at 1000 K and 1 bar, and all else is at 0 K. With the Fermi level less than 1.89 eV above the valence-band top its energy is below zero, so it would form until it had pushed the Fermi level back."], "on_the_method": {"known_error": "Twenty donors' levels were 0.15 eV from measured ones on average, but the seven deeper than 0.1 eV were 0.4 off and the worst 1.4; formation energies were 0.5 eV off for Schottky and Frenkel pairs, nearly all in halides, and a like calculation of neutral oxygen vacancies was 0.8 eV off."}}, "run_times": {"this_property": ["Our DFT code, r²SCAN single point (52 atoms, 18 k-points): 14 s on 16 vCPUs (AMD EPYC).", "Our DFT code, HSE06 single point with band energies (52 atoms, 8 k-points, bands at 2 k-points): 4.5 min on 32 vCPUs (AMD EPYC).", "Our DFT code, r²SCAN single point with band energies (52 atoms, 3×3×3 k-mesh, bands at 4 k-points): 19 s on 16 vCPUs (AMD EPYC).", "Our DFT code, r²SCAN DFPT Γ-point phonons, permittivity and Born charges with their ground state (52 atoms, 18 k-points, further k-points of its own for the field's response): 5.3 min on 16 vCPUs (AMD EPYC).", "pydefect, finite-size charge corrections, 9 runs: 2 s each on 4 vCPUs (Intel Xeon), summing to 18 s.", "Its runs, timed or not, include those on the perfect crystal, and any on an element, but not those behind its hull of competing phases."]}}